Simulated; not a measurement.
{"formula": "NiGe", "space_group": "Pnma", "property": "dilute substitutional solute", "of": {"solute": "Ir"}, "method": {"name": "r²SCAN supercell, relaxed in a fixed cell and corrected for its strain", "program": "dft", "known_error": "In pure non-magnetic metals, plain r²SCAN missed 22 measured heats of solution by 0.13 eV on average and up to 0.5, 32 changes of volume by 0.6 Å³ and up to 3.8, with transition metals' the worst, and 18 bindings with a vacancy by 0.07 eV and up to 0.2, and all three heats at saturation were 0.3 to 0.7 eV too high; no compound was checked."}, "notes": ["One atom of Ir took the place of one of Ni or Ge in a supercell of 64 atoms that repeats every 10.5 Å, and the atoms were relaxed in the fixed cell. Each of two unlike sites was calculated.", "No site between the atoms was calculated. Each relaxation kept its starting symmetry, so a lower form with less would have been missed. Zero-point motion and the entropy of vibrations are left out."], "structure": {"cell": {"a": 5.317, "b": 3.443, "c": 5.807}, "sites": [["Ni", "4c", 0.0049, 0.25, 0.1924], ["Ge", "4c", 0.1906, 0.25, 0.5857]], "relaxed_in": "r²SCAN", "starting_structure": "a measured one from the Crystallography Open Database"}, "values": {"replaces": "Ni", "heat_of_solution_from_its_element_eV": -0.79, "chemical_potential_of_the_replaced_atom_for_that_heat_from_its_element_eV": -0.53, "heat_of_solution_at_saturation_eV": 0.03, "change_of_volume_Å3_per_solute_atom": 4.9}, "ground_state": {"method": "r²SCAN", "program": "dft", "energy_above_hull_meV_per_atom": 0, "magnetic_order": "none"}, "notes_on_the_results": {"notes": ["Its heat of solution on Ni is −0.79 eV, counted from fcc Ir (space group Fm-3m), so dissolving it gives off heat. That is for the growth of the host that favours the solute most, with a chemical potential, counted from the element at 0 K, of −0.53 eV for Ni, in equilibrium with elemental Ge. It would be 2.02 eV on Ge, in the growth that favours each. At saturation the heat on Ni is 0.03 eV, with chemical potentials, counted from the elements at 0 K, of −0.60 eV for Ir and −0.30 eV for Ni, in equilibrium with solid NiIrGe₂ from OQMD. The higher that is, the less dissolves.", "Relaxing moves the nearest atoms: 6 Ge by 0.06 Å outwards on average; 2 Ni by 0.02 Å outwards on average. By the cell's stress and the host's bulk modulus, each atom of Ir would swell the crystal by 4.9 Å³, or 37% of a mean atom's volume. The Ir has next to no moment."]}, "run_times": {"this_property": ["Choice of a supercell: 3 s on 16 vCPUs (Intel Xeon).", "r²SCAN single point, 7 runs: from 8 s (8 atoms, 1,536 k-points) to 4.3 min (64 atoms, 192 k-points) on 16 vCPUs, summing to 15 min.", "r²SCAN relaxation in a fixed cell, 4 runs (64 atoms, 3×3×3 k-mesh): from 78 s (4 steps) to 1.8 min (6 steps) on 16 vCPUs (AMD EPYC), summing to 6.2 min.", "Together these used 5.6 vCPU-hours.", "Its runs, timed or not, include those on the perfect crystal, but not any shared ones behind its elements' energies and its competing phases."]}}